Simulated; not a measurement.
{"formula": "ZnV2O6", "space_group": "C2/m", "property": "point defect", "of": {"defect": "interstitial H"}, "method": {"name": "r²SCAN supercell at one k-point, searched from several starting structures in PBEsol, corrected for its size, and set against HSE06's band edges, with the energies of the states that are stable or nearly so from a larger supercell of 144 atoms", "program": "VASP 6.6.1, with our DFT code for the band edges and the permittivity, our DFT code for the search for higher spins, and pydefect 0.10.1 for the correction", "known_error": "This sort of defect wasn't checked systematically, but donors' levels deeper than 0.1 eV were 0.4 eV from measured ones on average, and anion vacancies' 0.6 eV; formation energies were 0.5 eV off for Schottky and Frenkel pairs, nearly all in halides, and a like calculation of neutral oxygen vacancies was 0.8 eV off; those tests had no larger supercell."}, "notes": ["Charges from +1 to −1 were calculated, in a supercell of 72 atoms whose images lie 9.6 Å apart. There, at one mean-value k-point, away from Γ, VASP relaxed 19 defect structures with PBEsol, and then, with r²SCAN, the best at each charge that the defect held. A relaxation stops, often at its first step in the second functional, once it is predicted to gain under 4 meV more in the first or 8 meV in the second, and that gain is counted. One that runs out of steps may have up to 50 meV left. The size correction (after Kumagai and Oba) uses a static permittivity of 10 to 27 by axis.", "Only its likeliest places were calculated, so a lower one may have been missed. Only the nearest neighbours are listed, so longer bonds may be left out. In such a compound of V, HSE06's gap may be too wide as well as too narrow, and the levels' depths err with it. The edges' error also passes into the formation energies of charged states, and of those with a shallow or localised carrier.", "The remaining notes are on the crystal's structure and ground state.", "A measured crystal that otherwise matches it is reported with a distortion to a lower symmetry, which the calculated one lacks.", "In our tests on thirteen oxides of pentavalent V, the gap in r²SCAN was from 13% narrower than the measured one to 30% wider, and more often wider."], "values": {"host_band_gap_eV": 3.81, "stable_charges": null, "transition_levels": [{"charges": "+1/0", "above_valence_band_eV": 2.43, "below_conduction_band_eV": 1.39}], "formation_energy_with_fermi_level_at_valence_band_top_eV": {"+1": -2.04, "0": 0.39}, "formation_energy_with_fermi_level_in_mid_gap_eV": -0.13, "growth_for_these_energies": {"favours_the_defect": "most", "chemical_potentials_from_elements_at_0_K_eV": {"H": -0.86}, "in_equilibrium_with": ["the phases into which the crystal would decompose, in its place", "solid Zn₂V₂O₇ from the Materials Project", "solid H₂O from the Materials Project", "solid V₆O₁₃ from the Materials Project"]}, "unpaired_electrons": {"+1": 0, "0": 1}, "capture_of_a_carrier": {"charge_before": 0, "captures": "hole", "zero_phonon_line_eV": 2.43, "relaxation_energy_eV": 0.67, "mean_phonon_energy_meV": null, "huang_rhys_factor": null, "classical_barrier_to_nonradiative_capture_eV": null, "emission_peak_if_radiative_eV": 1.76, "emission_width_at_300_K_eV": 0.58}}, "structure": {"cell": {"a": 9.265, "b": 3.478, "c": 6.632, "beta": 110.34}, "sites": [["Zn", "2a", 0, 0, 0], ["V", "4i", 0.1958, 0, 0.6607], ["O", "4i", 0.0379, 0, 0.7276], ["O", "4i", 0.3059, 0, 0.4325], ["O", "4i", 0.3458, 0, 0.8888]], "relaxed_in": "r²SCAN", "starting_structure": "a calculated one from the Materials Project"}, "ground_state": {"method": "r²SCAN", "program": "our DFT code", "energy_above_hull_meV_per_atom": 4, "magnetic_order": "none"}, "notes_on_the_results": {"notes": ["Aligned by the mean electrostatic potential, HSE06's valence-band top lies 0.71 eV below r²SCAN's, and its conduction-band bottom 0.53 eV above r²SCAN's, whose gap is 2.58 eV with the supercell's settings. Unless it is said below, a deep level stays put while those edges move, so its depth changes by that edge's shift.", "With r²SCAN, VASP also relaxed the states that are stable or nearly so in a larger supercell, of 144 atoms whose images lie 12.6 Å apart, and corrected them likewise. That changed their energies by +0.01 eV at +1 and 0.00 eV at 0. The results include those changes, while the structures, the relaxation that follows a capture and any other state's energy are the first cell's. Counting from the valence-band top, the first cell alone gave (+1/0) at 2.44 eV.", "At a charge of +1, it has 1 O at 1.00 Å. At a charge of 0, with one unpaired electron and 76% of the atoms' spin on one V, it has 1 O at 0.98 Å.", "At a charge of −1 it or the atoms near it can rearrange, but the best such structure that was found seems to miss being stable by 0.77 eV (which isn't settled) where it comes nearest: it has 1 O at 0.97 Å.", "These energies put the crystal 5 meV per atom above its competing phases of other formulas, which is within the functional's error, so it is taken as level with them, which narrows the chemical potentials' range or fixes them. From H₂ gas at 1000 K and 1 bar, whatever else that would form, H⁺ costs −2.20 eV with the Fermi level at the valence-band top.", "Where a closed shell's last filled and first empty orbitals lay close in energy and were at least partly localised, our DFT code relaxed it in r²SCAN both without spin and as a triplet, in the first supercell. For the charge of −1, where they lay 0.08 eV apart, the triplet puts an electron into the conduction band, and so isn't counted as a state of the defect; its total energy is 0.41 eV lower than the closed shell's. With the true, wider gap the defect might hold such a triplet, so the spin at −1 is unsure in r²SCAN. The spins' order may differ in the larger supercell, where they weren't compared. No state with opposed spins and no net moment was sought.", "For the charge of −1 the higher spin is passed over only for how its spread carriers are counted. With the true, wider gap the defect might hold them otherwise than in r²SCAN, and that spin might then be the lower. So the energy at a charge of −1 turns on that, and isn't settled. That leaves the list of stable charges unsettled.", "At a charge of 0 the defect can capture a hole from the valence-band top, which frees 2.43 eV. The atoms then move, and give 0.67 eV to phonons, so the emission peaks at 1.76 eV. Of that relaxation, 0.24 eV is the correction for the cell's size, mostly for the ions' polarisation beyond it. The motion and its forces are only those within the cell. By the forces that set off that motion, the phonons' mean energy is 85 meV, and so the Huang–Rhys factor is 7.9. That makes the band 0.56 eV wide at half its height in the cold, and 0.58 eV at 300 K. The two states' parabolas cross 1.2 eV up, which is the classical barrier to capture without light. Any error in HSE06's gap passes into these energies. The atoms' path between the two charges isn't known, so the phonons' energy, the Huang–Rhys factor and the barrier can't be trusted. In our tests in GaN, this method's emission peaks were 0.15 to 0.9 eV too low.", "This method gives each carrier all of its band edge's move from r²SCAN to HSE06, or none of it, though a carrier may really take a part. Carriers in a wide orbital are given all of it, which raises the calculated state by 1.1 eV at a charge of −1, and may be too much. So the energy at a charge of −1 turns on that, and isn't settled.", "These numbers aren't settled, and are only for information. The charges that came out stable are +1 and 0. With the Fermi level at the valence-band top, the formation energy came out at 4.97 eV at a charge of −1.", "H₂ and O₂ are taken as no richer than at 1000 K and 1 bar, and all else is at 0 K. Steam and hydrogen's other gaseous compounds are counted only as solids at 0 K, so in a crystal that hydrogen reduces easily the true formation energy is higher. With the Fermi level less than 2.04 eV above the valence-band top its energy is below zero, so it would form until it had pushed the Fermi level back."]}, "run_times": {"this_property": ["Our DFT code, r²SCAN single point (9 atoms, 108 k-points): 6 s on 4 vCPUs (AMD EPYC).", "Our DFT code, HSE06 single point with band energies (9 atoms, 108 k-points, bands at 6 k-points): 59 s on 16 vCPUs (AMD EPYC).", "Our DFT code, r²SCAN single point with band energies (9 atoms, 240 k-points, bands at 4 k-points): 9 s on 4 vCPUs (AMD EPYC).", "Our DFT code, r²SCAN DFPT Γ-point phonons, permittivity and Born charges with their ground state (9 atoms, 144 k-points, further k-points of its own for the field's response): 16 s on 16 vCPUs (AMD EPYC).", "pydefect, finite-size charge corrections, 22 runs: 2 to 4 s each on 4 vCPUs, summing to 47 s.", "Our DFT code, r²SCAN relaxation of a supercell's atoms, to compare its spins, 2 runs (73 atoms, 1 k-point): 2.8 min (4 steps) and 6.7 min (spin-polarised, 5 steps) on 4 vCPUs (Intel Xeon).", "Its runs, timed or not, include those on the perfect crystal, and any on an element, but not those behind its hull of competing phases."]}}